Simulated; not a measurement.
{"formula": "Sm3TiSb5", "space_group": "P6_3/mcm", "property": "Mössbauer parameters", "of": {"nucleus": "121Sb"}, "method": {"name": "r²SCAN+rVV10", "program": "our DFT code", "known_error": "In our tests its isomer shifts missed 16 measured ones by 0.5 mm/s on average, and its quadrupole couplings missed 83 measured ones of various elements, three of them Sb's, by 10% in the median."}, "notes": ["The parameters are for atoms at rest. Velocities are for the γ ray of 37.13 keV. The coupling is eQVzz, for the ground level's tabulated quadrupole moment Q of −543 mb (Stone, IAEA, INDC(NDS)-0833, 2021). A site's number counts its element's sites in the structure's order.", "The isomer shift is against InSb, from the density at the nucleus by a straight line that is fitted to the measured shifts of 16 sites. In our tests that line put InSb itself at +0.47 mm/s, and not at zero. How well it ranks similar crystals hasn't been tested. Any hyperfine field from the 4f moments of Sm is left out.", "Spin–orbit coupling is left out, which can move the gradients at and beside Sb. In our tests it moved some heavy elements' by next to nothing, and Bi's in Bi₂Se₃ by over half.", "The remaining notes are on the crystal's structure and ground state.", "Sm is calculated as trivalent, with its 4f electrons held in the core, so their moment and levels are left out. Its PAW file is pslibrary's, regenerated with an added f projector that was set by agreement with VASP.", "The ground state's values with spin–orbit coupling are our DFT code's without it, plus the changes that VASP finds in r²SCAN, since our DFT code can't add it with our PAW files that hold 4f electrons in the core."], "values": {"sites": {"Sb1": {"isomer_shift_mm_per_s": -0.14, "quadrupole_coupling_mm_per_s": -12.89, "Vzz_1e21_V_per_m2": 29.4, "asymmetry": 0, "Vzz_axis": "along c (towards a neighbouring Sb)"}, "Sb2": {"isomer_shift_mm_per_s": 0.57, "quadrupole_coupling_mm_per_s": -3.45, "Vzz_1e21_V_per_m2": 7.87, "asymmetry": 0.34, "Vzz_axis": "along c"}}, "mean_isomer_shift_mm_per_s": 0.29}, "structure": {"cell": {"a": 9.327, "c": 6.162}, "sites": [["Sm", "6g", 0.3821, 0, 0.25], ["Ti", "2b", 0, 0, 0], ["Sb", "4d", "1/3", "2/3", 0], ["Sb", "6g", 0.7447, 0, 0.25]], "relaxed_in": "r²SCAN+rVV10", "starting_structure": "a measured one from the Crystallography Open Database"}, "ground_state": {"method": "r²SCAN+rVV10", "program": "our DFT code", "energy_above_hull_meV_per_atom": 44, "magnetic_order_without_4f_moments": "none"}, "notes_on_the_results": {"notes": ["By Löwdin's projections, Sb1's valence shell holds 1.62 s and 3.59 p electrons, of which the p orbital along the axis of Vzz holds 0.98 electrons, and the two across it 1.30 each on average; Sb2's valence shell holds 1.59 s and 3.73 p electrons, of which the p orbital along the axis of Vzz holds 1.21 electrons, and the two across it 1.26 each on average. These counts move charge from anions to cations, so they compare only between sites with like neighbours, and to about 0.03 electron. In our tests such counts followed large changes of a gradient, but not always those of about 10%. In a few test crystals an s electron was worth about −19 mm/s of shift, and a p electron +1."]}, "run_times": {"this_property": ["Our DFT code, r²SCAN+rVV10 single point with electric field gradients, 2 runs (18 atoms): 21 s (216 k-points) and 23 s (539 k-points) on 16 vCPUs (AMD EPYC).", "Our DFT code, r²SCAN+rVV10 single point (18 atoms, 216 k-points): 23 s on 16 vCPUs (AMD EPYC).", "Together these used 18 vCPU-minutes."]}}